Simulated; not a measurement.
{"formula": "Pb2(SO4)F2", "space_group": "C2/c", "property": "point defect", "of": {"defect": "F vacancy"}, "method": {"name": "r²SCAN supercell at one k-point, searched from several starting structures in PBEsol, corrected for its size, and set against HSE06's band edges", "program": "VASP 6.6.1, with our DFT code for the band edges and the permittivity, and pydefect 0.10.1 for the correction", "known_error": "Seven anion vacancies' levels were 0.6 eV from measured ones on average; formation energies were 0.5 eV off for Schottky and Frenkel pairs, nearly all in halides, and a like calculation of neutral oxygen vacancies was 0.8 eV off."}, "notes": ["Charges from +1 to −3 were calculated, in a supercell of 54 atoms whose images lie 9.6 Å apart. There, at one mean-value k-point, away from Γ, VASP relaxed 13 defect structures with PBEsol, and then, with r²SCAN, the best at each charge that the defect held. A relaxation stops, often at its first step in the second functional, once it is predicted to gain under 4 meV more in the first or 8 meV in the second, and that gain is counted. One that runs out of steps may have up to 50 meV left. The size correction (after Kumagai and Oba) uses a static permittivity of 20 to 40 by axis.", "In such a compound of Pb, HSE06's gap may be too wide as well as too narrow, and the levels' depths err with it. The edges' error also passes into the formation energies of charged states, and of those with a shallow or localised carrier.", "The remaining notes are on the crystal's structure and ground state.", "The gap in r²SCAN is typically 20 to 30% too narrow, by our tests.", "With spin–orbit coupling a gap in r²SCAN is usually too narrow, so it needn't be nearer the real one than the gap without."], "caution": "Some of these results are doubtful; see the notes after them.", "structure": {"cell": {"a": 14.317, "b": 4.434, "c": 8.643, "beta": 107.91}, "sites": [["Pb", "8f", 0.155, -0.0118, 0.0765], ["S", "4e", 0, 0.5463, 0.25], ["O", "8f", -0.0054, 0.2562, 0.6077], ["O", "8f", 0.0899, 0.3609, 0.2874], ["F", "8f", 0.2471, 0.4677, 0.1209]], "relaxed_in": "r²SCAN", "starting_structure": "a measured one from the Crystallography Open Database"}, "values": {"host_band_gap_eV": 5.05, "stable_charges": [1, -1], "further_charges_may_be_stable": true, "transition_levels": [{"charges": "+1/-1", "above_valence_band_eV": 3.33, "below_conduction_band_eV": 1.73}], "formation_energy_with_fermi_level_at_valence_band_top_eV": {"+1": -1.72, "0": 1.71, "-1": 4.93}, "formation_energy_with_fermi_level_in_mid_gap_eV": 0.81, "growth_for_these_energies": {"favours_the_defect": "most", "chemical_potentials_from_elements_at_0_K_eV": {"F": -3.55}, "in_equilibrium_with": ["solid PbF₂ from the Materials Project", "solid PbS from the Materials Project", "solid Pb₂O(SO₄) from the Materials Project"]}, "opposite_growth": {"chemical_potentials_from_elements_at_0_K_eV": {"F": -2.13}, "in_equilibrium_with": ["O₂ gas at 1000 K and 1 bar", "solid PbF₂ from the Materials Project", "solid PbS₂O₆F₂ from Alexandria"], "adds_to_formation_energy_eV": 1.42}, "capture_of_a_carrier": {"charge_before": -1, "captures": "hole", "zero_phonon_line_eV": 3.23, "relaxation_energy_eV": 1.0, "mean_phonon_energy_meV": 29, "huang_rhys_factor": 34.5, "classical_barrier_to_nonradiative_capture_eV": 1.23, "emission_peak_if_radiative_eV": 2.22, "emission_width_at_300_K_eV": 0.56}}, "ground_state": {"method": "r²SCAN", "program": "our DFT code", "energy_above_hull_meV_per_atom": 0, "magnetic_order": "none"}, "notes_on_the_results": {"notes": ["Aligned by the mean electrostatic potential, HSE06's valence-band top lies 0.54 eV below r²SCAN's, and its conduction-band bottom 0.25 eV above r²SCAN's, whose gap is 4.26 eV with the supercell's settings. These values leave out spin–orbit coupling, which narrows the ground state's gap by 0.52 eV. Unless it is said below, a deep level stays put while those edges move, so its depth changes by that edge's shift.", "The level (+1/−1) takes more than one electron at once, but there the charge 0 lies 0.10 eV higher, so near that a negative U isn't shown.", "At a charge of +1, its 4 nearest Pb (at first 2.47 to 2.63 Å away) move about 0.15 Å outwards, its nearest O (at first 2.82 Å away) moves about 0.05 Å inwards, and its nearest F (at first 2.87 Å away) moves about 0.05 Å inwards. At a charge of −1, its 4 nearest Pb (at first 2.47 to 2.63 Å away) move by up to 0.4 Å inwards, its nearest O (at first 2.82 Å away) moves by under 0.05 Å on average, and its nearest F (at first 2.87 Å away) moves about 0.1 Å outwards. At a charge of −3, its 4 nearest Pb (at first 2.47 to 2.63 Å away) move by 0.1 to 0.8 Å inwards, its nearest O (at first 2.82 Å away) moves about 0.1 Å outwards, and its nearest F (at first 2.87 Å away) moves about 0.1 Å outwards.", "At a charge of −1 the defect can capture a hole from the valence-band top, which frees 3.23 eV. The atoms then move, by 7.1 amu^½ Å in mass-weighted distance, and give 1.00 eV to phonons, so the emission peaks at 2.22 eV. Of that relaxation, 0.49 eV is the correction for the cell's size, mostly for the ions' polarisation beyond it. The motion and its forces are only those within the cell. By the forces that set off that motion, the phonons' mean energy is 29 meV, and so the Huang–Rhys factor is 35. That makes the band 0.40 eV wide at half its height in the cold, and 0.56 eV at 300 K. The two states' parabolas cross 1.2 eV up, which is the classical barrier to capture without light. Any error in HSE06's gap passes into these energies. This capture is at the level (0/−1), 3.23 eV above the valence-band top and 1.83 eV below the conduction-band bottom. That isn't among the levels above, since the state at a charge of 0 misses being stable by 0.10 eV where it comes nearest. In that state, with one unpaired electron and 70% of the atoms' spin on four Pb, its 4 nearest Pb (at first 2.47 to 2.63 Å away) move about 0.05 Å inwards, its nearest O (at first 2.82 Å away) moves by under 0.05 Å on average, and its nearest F (at first 2.87 Å away) moves about 0.05 Å outwards. Stiff modes rule the phonons' mean energy, so the Huang–Rhys factor is a lower bound. The hole is taken from its band's edge, though by this method it first traps itself in this crystal, by 0.35 eV, which would lower the zero-phonon line by as much. In our tests in GaN, this method's emission peaks were 0.15 to 0.9 eV too low.", "At a charge of −3 the defect has more electrons than its kind usually holds. The extra electrons may be trapped on the host's atoms beside it, and no run shows whether they would be lower if trapped far away.", "At a charge of −3, but for the move of the conduction-band bottom to HSE06's, electrons are bound hardly more deeply than in the perfect crystal, if at all, and may lie on the host. So that charge isn't counted. Whether a charge more negative than −1 is stable isn't known, since that turns on an energy that this method can't give.", "These numbers aren't settled, and are only for information. With the Fermi level at the valence-band top, the formation energy came out at 9.28 eV at a charge of −2 and 13.46 eV at −3. Counted from the valence-band top, the runs put the level (−1/−3) at 4.26 eV.", "F₂ and O₂ are taken as no richer than at 1000 K and 1 bar, and all else is at 0 K. With the Fermi level less than 1.72 eV above the valence-band top, or less than 0.12 eV below the conduction-band bottom, its energy is below zero, so it would form until it had pushed the Fermi level back."]}, "run_times": {"this_property": ["Our DFT code, r²SCAN single point (18 atoms, 36 k-points): 10 s on 4 vCPUs (AMD EPYC).", "Our DFT code, r²SCAN single point (18 atoms, 144 k-points): 8 s on 16 vCPUs (AMD EPYC).", "Our DFT code, HSE06 single point with band energies (18 atoms, 30 k-points, bands at 3 k-points): 94 s on 16 vCPUs (AMD EPYC).", "Our DFT code, r²SCAN single point with band energies (18 atoms, 80 k-points, bands at 4 k-points): 16 s on 4 vCPUs (AMD EPYC).", "Our DFT code, r²SCAN DFPT Γ-point phonons, permittivity and Born charges with their ground state (18 atoms, 36 k-points, further k-points of its own for the field's response): 27 s on 16 vCPUs (AMD EPYC).", "pydefect, finite-size charge corrections, 15 runs: 2 to 4 s each on 4 vCPUs, summing to 37 s.", "Its runs, timed or not, include those on the perfect crystal, and any on an element, but not those behind its hull of competing phases."]}}